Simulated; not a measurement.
{"formula": "Ba5P5I3", "space_group": "C2/m", "property": "surface energy and work function", "of": {"face": "(1 0 0)", "terminations": ["P, with Ba at 0.20 Å beneath it as cut", "I, with P at 0.25 Å beneath it as cut"]}, "method": {"name": "r²SCAN+rVV10 on a slab", "program": "dft", "known_error": "In our r²SCAN tests, work functions were 0.2 eV too low on average and up to 0.7 (37 faces of 16 crystals), and five elements' mean surface energies within 21% of measurement; compounds' are untested."}, "notes": ["The surface stress is rough: in our test on one face of a metal, it went from 0.8 to 1.9 N/m with the mesh and the thickness.", "The cut breaks 4.7 Ba–P (3.02 to 3.19 Å) and 2.3 Ba–I (3.60 Å) bonds per nm², for the two new faces together.", "The slab's two sides differ, so its energy and stress are their means, and any pair of numbers is in the order of the terminations.", "The slab is bare and stoichiometric. A learned potential (PET-OMat) chose its cut and starting positions, from which r²SCAN+rVV10 relaxed it, with its middle held. A reconstruction may have been missed, and no other thickness was tried.", "The values leave out spin–orbit coupling."], "caution": "Some of these results are doubtful; see the notes after them.", "structure": {"cell": {"a": 42.621, "b": 4.548, "c": 9.428, "beta": 92.5}, "sites": [["Ba", "4i", 0.0413, 0, 0.3492], ["Ba", "4i", 0.0594, 0, 0.794], ["Ba", "4i", 0.2604, 0, 0.2243], ["Ba", "4i", 0.3422, 0, 0.9506], ["Ba", "4i", 0.3612, 0, 0.4155], ["P", "4i", 0.1303, 0, 0.8262], ["P", "4i", 0.1797, 0, 0.7835], ["P", "4i", 0.2093, 0, 0.9746], ["P", "4i", 0.436, 0, 0.4415], ["P", "4i", 0.4854, 0, 0.3959], ["I", "4i", 0.1245, 0, 0.2979], ["I", "4i", 0.29, 0, 0.605], ["I", "4i", 0.4494, 0, 0.932]], "relaxed_in": "r²SCAN+rVV10", "starting_structure": "a measured one from the Crystallography Open Database", "slab": {"atoms": 26, "thickness_A": 21.3, "surface_cell": {"a": 4.55, "b": 9.43, "gamma": 90.0}}}, "values": {"mean_surface_energy_J_per_m2": 0.34, "work_function_eV": [3.04, 4.05], "mean_tensile_surface_stress_averaged_over_directions_N_per_m": 0.5, "outer_atoms_move_out_from_slab_middle_A": [{"P": 0.06}, {"I": 0.11}]}, "ground_state": {"method": "r²SCAN+rVV10", "program": "dft", "energy_above_hull_meV_per_atom": 0, "magnetic_order": "none"}, "notes_on_the_results": {"notes": ["The atoms of so soft a crystal can stay where the learned potential left them, with forces under the limit, so the outer atoms' moves are unsure."]}, "run_times": {"this_property": ["The learned potential PET-OMat, first guess at the structure, which DFT may not use (26 atoms): 14 s on 4 vCPUs (Intel Xeon).", "The learned potential PET-OMat, screening and relaxations of candidate slabs, 4 runs: from 70 s (at most 112 atoms, 1 face) to 6.3 min (at most 112 atoms, 13 faces) on 16 vCPUs, summing to 12 min.", "r²SCAN+rVV10 relaxation in a fixed cell, 3 runs (cell with vacuum, 5 steps): from 55 s (26 atoms, 32 k-points) to 1.9 min (52 atoms, 16 k-points) on 16 vCPUs (AMD EPYC), summing to 4.4 min.", "r²SCAN+rVV10 single point, 6 runs: from 66 s (26 atoms, 72 k-points, cell with vacuum) to 3.0 min (26 atoms, 288 k-points) on 16 vCPUs, summing to 12 min.", "Together these used 7.5 vCPU-hours.", "These runs were for 3 cuts of its faces together."]}}